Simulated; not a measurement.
{"formula": "Pt5As2", "space_group": "C2/c", "property": "plasma frequency and Fermi velocity", "method": {"name": "r²SCAN", "program": "The DFT code and BoltzTraP2 26.3.1", "known_error": "In our tests on 28 metals, its plasma frequencies missed the measured ones by 13% in the median and were mostly too high, most of all in the magnets Fe and FeSn, at 1.7 and 2.6 times the measured."}, "notes": ["BoltzTraP2 interpolated the bands from 5730 irreducible k-points. The sums over the Fermi surface are at 300 K, without spin–orbit coupling. The plasma frequency is Drude's, unscreened. All electrons are taken to have one mean free path λ, which isn't calculated. Correlations that make electrons heavier are left out."], "values": {"plasma_frequency_eV": 3.29, "rms_fermi_velocity_1e5_m_per_s": 3.81, "resistivity_times_mean_free_path_1e-16_ohm_m2": 18.9, "lowest_plasma_frequency_eV": 2.89, "highest_plasma_frequency_eV": 3.47, "resistivity_times_mean_free_path_along_best_axis_1e-16_ohm_m2": 17.1, "resistivity_times_mean_free_path_along_worst_axis_1e-16_ohm_m2": 23.7}, "structure": {"cell": {"a": 11.024, "b": 5.593, "c": 7.582, "beta": 98.18}, "sites": [["Pt", "4e", 0, 0.0974, 0.25], ["Pt", "8f", 0.1187, 0.2583, 0.9655], ["Pt", "8f", 0.137, 0.225, 0.5882], ["As", "8f", 0.1604, 0.4045, 0.2769]], "relaxed_in": "r²SCAN", "starting_structure": "a calculated one from the Open Quantum Materials Database"}, "ground_state": {"method": "r²SCAN", "program": "dft", "energy_above_hull_meV_per_atom": 0, "magnetic_order": "none"}, "notes_on_the_results": {"notes": ["The plasma frequency is 3.47 eV along b, 3.46 at 14° from c and 2.89 at 14° from the normal to the bc plane, with a root mean square of 3.29. On their own k-mesh, these sums have 0.47 states per eV and atom at the Fermi level.", "The resistivity times λ is 17.1 × 10⁻¹⁶ Ω m² at 21° from c, 17.2 along b and 23.7 at 8° from [101], with a harmonic mean of 18.9."]}, "run_times": {"this_property": ["r²SCAN single point with band energies, 16 runs (14 atoms, 240 k-points): from 14 s (bands at 105 k-points) to 76 s (bands at 262 k-points) on 16 vCPUs, summing to 12 min.", "BoltzTraP2, band interpolation and Boltzmann transport, 4 runs (14 atoms, 8 bands): from 3 s (105 irreducible k-points) to 17 s (1,813 irreducible k-points) on 4 vCPUs (AMD EPYC), summing to 30 s.", "BoltzTraP2, band interpolation and Boltzmann transport (14 atoms, 8 bands, 5,730 irreducible k-points): 3.1 min on 32 vCPUs (AMD EPYC).", "Together these used 4.8 vCPU-hours."]}}